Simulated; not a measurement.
{"series": "Ions by the loss of OH2 from BMeₙ(OH2), in the gas", "what_changes": "the number of Me ligands, n", "about": "These values are gathered from the members' own records, and the series may have further members that aren't given here. A pair of members is compared in the methods that have both. The methods disagree on it if two put it in opposite orders, each by more than any stated margin, and it's otherwise too close to tell if one is within that margin. Signs are counted likewise. A percentage is null where the mean size is within the margin. Agreement between methods doesn't show that they're right.", "quantities": [{"quantity": "the threshold at 0 K of dissociative ionisation, in eV", "methods_and_checks": ["A threshold is the least energy that an electron has to bring for the parts at rest, with no barrier or resonance calculated, and a negative one means that the step gives out energy. Single points in PySCF, in a triple-zeta basis with diffuse functions (quadruple zeta for CCSD(T)), on ωB97X-D3(BJ) structures, with a shared spin–orbit shift and, unless the value is vertical, zero-point energy. A member may never have been made. Each ion has the lowest form that any start reached. Other isomers weren't searched for, and may lie lower. The check that follows covers only the members that are marked as within it. On 16 measured thresholds of dissociative ionisation (of halomethanes, three hydrides and three carbonyls), ωB97M-V is off by a mean of 0.25 eV (2.1%), which passes the limit of 3% that was set beforehand, as do its trends."], "members": [{"member": "e⁻ + B(OH2) → B⁺ + H2O + 2 e⁻", "ωB97M-V": 8.48, "PBE0-D3(BJ)": 9.0, "r²SCAN-D4": 9.14, "B2GP-PLYP-D3(BJ)": 8.63, "CCSD(T)": 8.36}, {"member": "e⁻ + BMe(OH2) → BMe⁺ + H2O + 2 e⁻", "note": "BMe(OH2) has its OH2 only loosely held, 2.3 Å from B at the nearest, with no true bond.", "ωB97M-V": 8.97, "PBE0-D3(BJ)": 8.76, "r²SCAN-D4": 8.56, "B2GP-PLYP-D3(BJ)": 8.8, "CCSD(T)": 9.02}, {"member": "e⁻ + BMe2(OH2) → BMe2⁺ + H2O + 2 e⁻", "ωB97M-V": 6.06, "PBE0-D3(BJ)": 6.3, "r²SCAN-D4": 6.34, "B2GP-PLYP-D3(BJ)": 6.14, "CCSD(T)": 6.25}, {"member": "e⁻ + BMe3(OH2) → BMe3⁺ + H2O + 2 e⁻", "ωB97M-V": 9.84, "PBE0-D3(BJ)": 9.65, "r²SCAN-D4": 9.53, "B2GP-PLYP-D3(BJ)": 9.81, "CCSD(T)": 10.01}], "agreement": {"margin": 0.05, "all methods": {"on_each_member's_sign": {"agree": 4, "disagree": 0}, "on_each_pair's_order": {"agree": 5, "disagree": 1}}, "PBE0-D3(BJ) against ωB97M-V": {"on_each_member's_sign": {"agree": 4, "disagree": 0}, "on_each_pair's_order": {"agree": 5, "disagree": 1}, "mean_difference": 0.09, "mean_absolute_difference_as_percent_of_the_mean_size": 3.5, "mean_absolute_difference_in_changes_between_members_as_percent_of_their_mean_size": 22.1}, "r²SCAN-D4 against ωB97M-V": {"on_each_member's_sign": {"agree": 4, "disagree": 0}, "on_each_pair's_order": {"agree": 5, "disagree": 1}, "mean_difference": 0.055, "mean_absolute_difference_as_percent_of_the_mean_size": 5.0, "mean_absolute_difference_in_changes_between_members_as_percent_of_their_mean_size": 32.1}, "B2GP-PLYP-D3(BJ) against ωB97M-V": {"on_each_member's_sign": {"agree": 4, "disagree": 0}, "on_each_pair's_order": {"agree": 6, "disagree": 0}, "mean_difference": 0.0075, "mean_absolute_difference_as_percent_of_the_mean_size": 1.3, "mean_absolute_difference_in_changes_between_members_as_percent_of_their_mean_size": 9.0}, "CCSD(T) against ωB97M-V": {"on_each_member's_sign": {"agree": 4, "disagree": 0}, "on_each_pair's_order": {"agree": 6, "disagree": 0}, "mean_difference": 0.0725, "mean_absolute_difference_as_percent_of_the_mean_size": 1.6, "mean_absolute_difference_in_changes_between_members_as_percent_of_their_mean_size": 8.9}}}, {"quantity": "the threshold at 0 K of dissociative attachment, with the electron on what remains, in eV", "methods_and_checks": ["A threshold is the least energy that an electron has to bring for the parts at rest, with no barrier or resonance calculated, and a negative one means that the step gives out energy. Single points in PySCF, in a triple-zeta basis with diffuse functions (quadruple zeta for CCSD(T)), on ωB97X-D3(BJ) structures, with a shared spin–orbit shift and, unless the value is vertical, zero-point energy. A member may never have been made. Each ion has the lowest form that any start reached. Other isomers weren't searched for, and may lie lower. Thresholds of attachment aren't checked against measurements."], "members": [{"member": "e⁻ + B(OH2) → B⁻ + H2O", "ωB97M-V": -0.09, "PBE0-D3(BJ)": -0.11, "r²SCAN-D4": -0.2, "B2GP-PLYP-D3(BJ)": -0.05, "CCSD(T)": -0.12}, {"member": "e⁻ + BMe2(OH2) → BMe2⁻ + H2O", "ωB97M-V": 0.13, "PBE0-D3(BJ)": 0.34, "r²SCAN-D4": 0.39, "B2GP-PLYP-D3(BJ)": 0.19, "CCSD(T)": 0.02}], "agreement": {"margin": 0.05, "all methods": {"on_each_member's_sign": {"agree": 0, "disagree": 0, "too_close_to_tell": 2}, "on_each_pair's_order": {"agree": 1, "disagree": 0}}, "PBE0-D3(BJ) against ωB97M-V": {"on_each_member's_sign": {"agree": 2, "disagree": 0}, "on_each_pair's_order": {"agree": 1, "disagree": 0}, "mean_difference": 0.095, "mean_absolute_difference_as_percent_of_the_mean_size": 104.5, "mean_absolute_difference_in_changes_between_members_as_percent_of_their_mean_size": 104.5}, "r²SCAN-D4 against ωB97M-V": {"on_each_member's_sign": {"agree": 2, "disagree": 0}, "on_each_pair's_order": {"agree": 1, "disagree": 0}, "mean_difference": 0.075, "mean_absolute_difference_as_percent_of_the_mean_size": 168.2, "mean_absolute_difference_in_changes_between_members_as_percent_of_their_mean_size": 168.2}, "B2GP-PLYP-D3(BJ) against ωB97M-V": {"on_each_member's_sign": {"agree": 1, "disagree": 0, "too_close_to_tell": 1}, "on_each_pair's_order": {"agree": 1, "disagree": 0}, "mean_difference": 0.05, "mean_absolute_difference_as_percent_of_the_mean_size": 45.5, "mean_absolute_difference_in_changes_between_members_as_percent_of_their_mean_size": 9.1}, "CCSD(T) against ωB97M-V": {"on_each_member's_sign": {"agree": 1, "disagree": 0, "too_close_to_tell": 1}, "on_each_pair's_order": {"agree": 1, "disagree": 0}, "mean_difference": -0.07, "mean_absolute_difference_as_percent_of_the_mean_size": 63.6, "mean_absolute_difference_in_changes_between_members_as_percent_of_their_mean_size": 36.4}}}]}